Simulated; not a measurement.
{"fragment": "CH2N(CH)CH2CH2N", "formula": "C4H7N2", "face": "CoSi₂(110)", "about": "Part of a network of reactions for the thermal atomic layer deposition of CoSi2 on itself. The slab was cut from the crystal at rev-vdW-DF2's lattice (a = 5.349 Å), and is 7.6 Å thick, with its lowest 60% of atoms held and Co and Si outermost. In rev-vdW-DF2 its surface energy is 16% above that of the lowest face that was tried, (111), at chemical potentials midway between those of the film's equilibria with its two neighbouring solids. In rev-vdW-DF2's tests of this slab with Cl, CO and an adatom, a finer k-mesh than the energies' moved an energy of adsorption by up to 0.03 eV (1.8%), a wider cell (where the site was the same) by 0.02 eV (1.3%), and more held layers by 0.03 eV (1.8%), where the percentages are of those energies' mean size.", "method": "Plane-wave PAW DFT. rev-vdW-DF2 made the structures and vibrations, from starts that learned potentials proposed, and r²SCAN+rVV10, optB88-vdW and RPBE are single points on those structures. optB88-vdW is close kin to rev-vdW-DF2, so their agreement shows little, and RPBE has no dispersion, so it binds large fragments too weakly. A star marks what is adsorbed. Each fragment is alone in its cell on a clean face, where a film that grows is crowded and rough. Energies are electronic, with no zero-point energy unless they say so. The slab is Co30Si60, with its lowest 54 atoms held, in a cell of 1.21 nm² by 25 Å, with a dipole correction. Its k-mesh is 2×2 shifted for structures and 3×3 shifted for energies, which are extrapolated from a Gaussian smearing of 0.2 eV. Each energy had a search for lower electronic states. rev-vdW-DF2's also tested for a magnet, and the other methods have spin only where it found one. Free molecules and solids were relaxed in rev-vdW-DF2 too, in cells and meshes of their own, and each method has one cutoff for them and the slab. Atoms count as bonded within 1.22 times the sum of their covalent radii plus 0.1 Å, and hollows of different stacking aren't told apart. Wavenumbers are with the slab held still, so by the reduced mass the stretch of a bond to one of its atoms is too low, by up to about half where that atom is much the lighter.", "search": "The learned potential PET-MAD relaxed 112 starts, which were made by docking it at random sites. It then tried 96 changes to the lowest. Another learned potential relaxed 144 more starts. DFT relaxed 5 of the proposed structures.", "known_errors": ["Against 9 binding energies of H, O and small molecules on Ru, Rh and Ir, derived from measurements, the mean absolute error was 0.33 eV (29% of the mean size) in rev-vdW-DF2, 0.49 (43%) in r²SCAN+rVV10, 0.33 (29%) in optB88-vdW and 0.29 (25%) in RPBE. In rev-vdW-DF2, all of them were too strong. RPBE's error is mostly that of NH₃ and two alkanes, which it binds too weakly or not at all. In rev-vdW-DF2, 7 differences between them of over 0.2 eV (0.61 on average) were 25% off, and 100% had the right sign. So rev-vdW-DF2 missed our pass mark (0.2 eV and 25%, with differences under 50% off and 85% right in sign). Trends between faces are barely tested. No measured case had a halogen, a precursor or a large ligand, or was on Mo or a compound.", "A random 75 early fragments were searched again, about three times as hard and from another seed. In rev-vdW-DF2 that found a state over 0.1 eV lower (3% of a mean formation energy) in 6 of them, by at most 0.8 eV. The larger ones among them had had about 50 to 65 starts on PET-MAD, where later ones have 112."], "first_starts_that_became_something_else_on_PET-MAD": {"cyclo[CH2CH2N(CH2)CHN]*": 8, "CH2N(CH)CH2CN* + 2 H*": 5, "cyclo[CH2CHN(CH2CH2N)]*": 3, "cyclo[CH2CH2N(CH)(CH2)N]*": 2, "others": 13}, "formation_energy_eV": {"reaction": "4 CH4(g) + 2 NH3(g) → CH2N(CH)CH2CH2N* + 7.5 H2(g)", "rev-vdW-DF2": 3.66, "r²SCAN+rVV10": 4.03, "optB88-vdW": 3.55, "RPBE": 5.94, "range": "2.39 eV, 56% of their mean size (0.48 eV without RPBE)", "signs": "agree"}, "in_rev-vdW-DF2": {"bonded": "C to 1 Co and 1 Si; N to 1 Co; C to 1 Si; N to 2 Si", "bonds_to_the_slab_Å": {"C1–Si(s)": [1.9], "C1–Co(s)": [1.97], "N3–Co(s)": [2.04], "C4–Si(s)": [1.93], "N13–Si(s)": [1.76, 1.78]}, "own_bonds_Å": {"C1–N3": 1.43, "N3–C4": 1.48, "N3–C7": 1.48, "C7–C10": 1.55, "C10–N13": 1.46}, "bader_charge_e": -2.7, "bader_charges_e": {"C1": -0.46, "N3": -1.0, "C4": -0.31, "C7": 0.31, "C10": 0.37, "N13": -1.81}, "work_function_eV": {"clean": 5.09, "with_it": 4.16}, "d_band_centre_of_the_bonded_atoms_when_clean_eV": -1.17, "largest_move_of_a_slab_atom_Å": 0.39, "poses_and_their_eV_above_it_on_the_structures_mesh": [["C to 1 Co and 1 Si; N to 1 Co; C to 1 Si; N to 2 Si", 0.0], ["C to 1 Co and 1 Si; N to 1 Co; C to 1 Si; N to 2 Si", 0.06], ["C to 1 Co and 1 Si; C to 1 Si; N to 2 Si", 0.11], ["C to 1 Co; C to 1 Si; N to 2 Si", 0.32], ["C to 2 Si; C to 1 Co; N to 2 Si", 0.37]], "structure_Å": "C1 0.00 0.00 1.49; H2 -0.89 0.24 2.08; N3 1.16 0.76 1.82; C4 2.48 0.11 1.70; H5 2.60 -0.68 2.46; H6 3.26 0.87 1.85; C7 1.09 1.90 2.77; H8 1.23 1.52 3.80; H9 0.08 2.32 2.69; C10 2.17 3.00 2.54; H11 3.15 2.64 2.88; H12 1.88 3.82 3.21; N13 2.29 3.47 1.16; Co(s) 0.47 1.12 -0.06; Si(s) 0.12 -1.32 0.13; Si(s) 2.45 -0.49 -0.13; Si(s) 1.10 3.32 -0.12; Si(s) 3.64 3.99 0.13"}, "run_times": ["a search for a fragment's poses with the learned potential PET-MAD (103 atoms): 899 s on 16 vCPUs (Intel Xeon).", "relaxations with a learned potential, and not DFT (103 atoms): 25 s on one shared H100.", "rev-vdW-DF2 relaxation of a slab, 6 runs (90 to 103 atoms): 25 to 522 s each on 16 vCPUs (AMD EPYC, Intel Xeon).", "rev-vdW-DF2 single point on a slab, with a search for lower electronic states, 3 runs (90 to 103 atoms): 59 to 498 s each on 16 vCPUs (AMD EPYC, Intel Xeon).", "r²SCAN+rVV10 single point on a slab, with a search for lower electronic states, 2 runs (90 to 103 atoms): 132 to 300 s each on 16 vCPUs (AMD EPYC, Intel Xeon).", "optB88-vdW single point on a slab, with a search for lower electronic states, 2 runs (90 to 103 atoms): 53 to 154 s each on 16 vCPUs (AMD EPYC, Intel Xeon).", "RPBE single point on a slab, with a search for lower electronic states, 2 runs (90 to 103 atoms): 38 to 90 s each on 16 vCPUs (AMD EPYC, Intel Xeon).", "rev-vdW-DF2 force constants of an adsorbate by finite differences in the DFT code, 3 runs (103 atoms): 567 to 743 s each on 16 vCPUs (Intel Xeon)."]}